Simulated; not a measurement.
{"formula": "La2IrSn", "space_group": "Cmcm", "property": "optical response and colour of a metal", "method": {"name": "r²SCAN", "program": "dft", "known_error": "In our tests on 21 metals, its reflectance near 633 nm missed the measured one by 4 percentage points in the median, but by 19 to 28 in copper, TiN and AuAl₂, and in an earlier test by 38 in VN."}, "notes": ["The spectrum is that of independent particles, without local fields or spin–orbit coupling. The free electrons' damping isn't calculated, but taken as 0.1 eV. The transitions between bands are smeared by 0.1 eV, and their lifetimes, which would smooth peaks and dips, are left out.", "A reflectance is a flat surface's at normal incidence, and the colour is that of its mirror reflection in daylight. They and ε are means over polarisations. The film is free-standing and has that mean ε, and the sunlight is AM1.5G. The sphere is far smaller than the wavelength, and a value for a range is a mean over photon energy. The dip is the lowest clear local minimum from 390 to 750 nm, and its place is only rough.", "r²SCAN misplaces the f levels of La, so the transitions from or to them are unreliable.", "The lowest plasmon is taken as the first energy at which ε₁ rises through zero with an ε₂ under 2, or under 5 if that zero is sharp. The strongest peak of energy loss can lie far higher. Over 8 eV ε₁ often grazes zero, so the plasmon can be many eV wide, and another zero could have counted. Its energy hasn't been tested against measurement."], "structure": {"cell": {"a": 4.137, "b": 15.094, "c": 7.392}, "sites": [["La", "8f", 0, 0.1408, 0.0002], ["Ir", "4c", 0, 0.3129, 0.25], ["Sn", "4c", 0, 0.4998, 0.25]], "relaxed_in": "r²SCAN", "starting_structure": "a calculated one from the Alexandria database"}, "values": {"unscreened_plasma_energy_of_free_electrons_eV": 3.43, "least_unscreened_plasma_energy_over_polarisations_eV": 1.97, "polarisation_of_plasmon_and_onset": "along c", "lowest_plasmon_eV": 12.43, "interband_onset_eV": null, "reflectance_percent": {"450 nm": 43, "550 nm": 41, "633 nm": 45, "650 nm": 45}, "permittivity_at_633_nm": {"ε1": 2.3, "ε2": 13}, "dip_in_reflectance": {"wavelength_nm": 550, "reflectance_percent": 41}, "interband_ε2": {"0.5 eV": 51, "0.75 eV": 40, "1 eV": 27, "1.25 eV": 25, "1.5 eV": 17, "2 eV": 13, "3 eV": 13, "5 eV": 9.9}, "colour_CIELAB": {"L*": 71, "a*": 2, "b*": -1, "C*": 2}, "sunlight_absorbed_by_an_opaque_piece_percent": 48, "daylight_through_a_10_nm_film_percent": 34, "width_of_hyperbolic_range_eV": 0.1, "absorption_of_a_small_sphere_in_water_um2_per_um3": {"400 to 700 nm": 15, "700 to 1350 nm": 7.0}, "mean_interband_ε2_from_800_to_2500_nm": 32}, "ground_state": {"method": "r²SCAN", "program": "dft", "energy_above_hull_meV_per_atom": 59, "magnetic_order": "none"}, "notes_on_the_results": {"notes": ["The free electrons' plasma energy is 3.43 eV (3.5 along a, 2.0 along b and 4.3 along c). The plasmon is given for light polarised along c, where the crystal conducts best. That polarisation's ε₁ first rises through zero at 2.09 eV, but with an ε₂ of 11 that is too damped to count as a plasmon. The lowest zero that is sharp, or has little loss, is the plasmon at 12.43 eV.", "For light polarised along c, the ε₂ of the transitions between bands is already over 1 at 0.3 eV, the lowest energy that is looked at, so no onset is given. A clear window, in which it stays under 1 just above the plasmon, is looked for only where the plasmon lies under 5 eV.", "At 633 nm, by axis, ε is 0.68 + 13i along a, 6.7 + 13i along b and −0.49 + 12i along c. Depending on the polarisation, it reflects 46% along a, 42% along b and 46% along c, a contrast of 5 points by the unrounded values.", "The absorption of a small sphere of it in water has no strong, clear peak between 0.5 and 5 eV, but rises to 54 μm² per μm³ by 5 eV. The sphere's plasmon needs ε₁ near −3.5 and a small ε₂.", "From 0.36 eV to 0.46 eV the crystal is hyperbolic: ε₁ is negative for one polarisation and positive for another, and in both larger in size than ε₂. The loss matters least at 0.40 eV, where ε is −28 + 75i along a, 39 + 33i along b and −88 + 73i along c. Its lower end is set by the positive ε₁, and just beyond it ε is 30 + 30i along b. Its upper end is set by the positive ε₁, and just beyond it ε is 45 + 46i along b."]}, "run_times": {"this_property": ["r²SCAN single point with independent-particle optics (8 atoms, 270 k-points, 175 bands, k·p interpolation between the k-points): 2.4 min on 4 vCPUs (AMD EPYC)."]}}